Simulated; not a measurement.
{"formula": "ZrSnGe2O7", "space_group": "C2", "property": "elastic stiffness", "method": {"name": "r²SCAN, from the stresses under small strains with the atoms relaxed, at 0 K", "program": "dft", "known_error": "In our tests of r²SCAN on semiconductors and insulators without moments, the bulk modulus was typically 6% from the measured one (167 crystals), and the shear modulus 4%, mostly too high (57)."}, "notes": ["The values leave out spin–orbit coupling.", "The remaining notes are on the crystal's structure and ground state.", "The gap in r²SCAN is typically 20 to 30% too narrow, by our tests."], "caution": "Some of these results are doubtful; see the notes after them.", "values": {"bulk_modulus_GPa": null, "shear_modulus_GPa": null, "young_modulus_GPa": null, "poisson_ratio": null, "elastically_stable": null, "elastic_constants_GPa": null, "density_g_per_cm3": 5.16}, "structure": {"cell": {"a": 7.2, "b": 8.723, "c": 4.869, "beta": 100.3}, "sites": [["Zr", "2a", 0, 0, 0], ["Sn", "2a", 0, 0.4004, 0], ["Ge", "4c", 0.2196, 0.6837, 0.432], ["O", "2b", 0, 0.6179, 0.5], ["O", "4c", 0.1255, 0.1995, 0.2478], ["O", "4c", 0.1892, 0.849, 0.2248], ["O", "4c", 0.1984, 0.0336, 0.7517]], "relaxed_in": "r²SCAN", "starting_structure": "a calculated one from the Open Quantum Materials Database"}, "ground_state": {"method": "r²SCAN", "program": "dft", "energy_above_hull_meV_per_atom": 94, "magnetic_order": "none"}, "notes_on_the_results": {"notes": ["A strain of about 1% moves atoms by up to 0.20 Å, too far for the stresses to be taken as linear in it, so there are no reliable elastic constants. The crystal is very soft along that motion, or unstable. Atoms of the site O1, counting that element's sites in the structure's order, move furthest, one of them roughly along c, under the strain ε₅ = +1.5%, ε₆ = −1.5% (x along a and y in the plane of a and b).", "A linear fit to the stresses all the same gives, in GPa, C₁₁ = 217, C₁₂ = 42.7, C₁₃ = 86.0, C₂₂ = 103, C₂₃ = 82.5, C₃₃ = 185, C₄₄ = 27.2, C₅₅ = 69.7, C₆₆ = 29.5, C₁₅ = −5.7, C₂₅ = 21.5, C₃₅ = 16.0, C₄₆ = −20.6 (atoms relaxed under strains of about 1%, x along a and y in the plane of a and b). Hill's mean of those gives a bulk modulus of 93.7 GPa and a shear modulus of 33.8 GPa. These numbers may be far off, and don't count as results."]}, "run_times": {"this_property": ["r²SCAN relaxation in a fixed cell for the elastic constants, 8 runs (11 atoms, 128 k-points): from 9 s (5 steps) to 34 s (9 steps) on 16 vCPUs (AMD EPYC), summing to 2.8 min."]}}